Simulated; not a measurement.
{"defect": "Ta in place of Al", "place": "2.4 Å from the electrode's outer plane at interface 1", "stack": "amorphous Al₂O₃ between TaN(001) electrodes with 4.8 more O per nm²", "series": ["Ta in place of the oxide's cation, in a stack of amorphous Al₂O₃ between TaN(001) electrodes with 4.8 more O per nm², by its depth", "Impurities in place of the oxide's cation at interface 1, in a stack of amorphous Al₂O₃ between TaN(001) electrodes with 4.8 more O per nm², by the element", "Ta in place of the oxide's cation at the interface, for amorphous Al₂O₃ between electrodes, by the electrode"], "model": "The clean cell has 327 atoms and an area of 126 Å², with sides of 11.2 and 11.2 Å. It repeats the electrode and the oxide with no vacuum, so it's a shorted capacitor with two interfaces, whose outer planes of metal are 19.5 Å apart. The electrode is 5 atomic planes of stoichiometric rock-salt TaN(001). It has r²SCAN's lattice. The oxide has 6 O atoms beyond its formula for each interface. So thin a glass lies partly in layers along the electrodes. In r²SCAN this glass's bands lie about 0.4 eV higher in its middle than near its faces, which a charged defect feels, and which the given edges average out. The learned potential PET-MAD melted the oxide and cooled it over 19 ps to its bulk's density, with springs that kept the electrode whole and the layers from mixing. r²SCAN took the lowest of 3 such stacks, tried 28 local disturbances on it (none of the last round lowered it by over 0.06 eV), and relaxed its atoms and period. It is one model, and a real interface has many structures. A barrier comes from a straight line through the oxide's inner potentials, extended towards the metal, though in a glass they can bend. ", "method": "Plane-wave PAW DFT, with waves that fade out about a cutoff of 510 eV and end at 561, a shifted 2×2×1 k-mesh and 0.2 eV of Gaussian smearing, extrapolated to none. The meta-GGA r²SCAN relaxed all the atoms. The screened hybrid HSE06, the meta-GGA LAK and the GGA PBEsol are single points on its structures. Each functional's last run had a search for lower electronic states, and a free spin unless a note says otherwise. A hybrid gives the oxide the widest gap of these, and is the least suited to the metal. The learned potential PET-MAD relaxed 12 starts at this site. r²SCAN relaxed 3 of the resulting forms. Before r²SCAN's lowest form was chosen, another learned potential relaxed 64 distortions of the best so far, which gave no new form to try. The lattice is the clean stack's. Every formation energy includes r²SCAN's step to a 4×4×1 mesh, which is −0.03 eV. The oxide's band edges are its bulk's in the same functional, lined up by the potential at its inner atoms. A glass's lie in the tails of its bands. The cell is neutral, so any charge on the defect comes from the electrodes, whose Fermi level sets it. Every value is for this cell's 8.0 × 10¹³ defects per cm², with no correction to a lone defect. Inside the oxide that density favours smaller charges, lowers a positive defect's levels and raises a negative one's. No value has vibrations or temperature.", "known_errors": "Against 10 measured barriers for electrons, in stacks with stoichiometric interfaces, HSE06 was 1.34 eV off on average (42% of their size), mostly too low. That failed our check, as it did no better between like cases than predicting no change. Against 8 measured barriers for electrons, in stacks with oxidised interfaces, HSE06 was 0.80 eV off on average (25% of their size), mostly too low. That failed our check, as it did no better between like cases than predicting no change. A defect's shift of the barrier had the measured sign in 9 of 9 cases in HSE06, as a median over sites, though 7 of those medians were under 0.1 eV. No formation energy or size of a shift was checked. Where this model's barriers differ from a real gate's, a defect inside the oxide can take another charge there, and its energy differs by about its charge times that. In r²SCAN, doubling the cell's area (at one k-point) lowered the formation energies of charged defects inside the oxide by 0.07 to 0.21 eV in HfO₂ (four cases, averaging 3.5% of their mean size) and by 0.4 to 0.5 eV in SiO₂ (three, 23%). It moved two in amorphous Al₂O₃ by −0.1 and +0.7 eV, the second of which had rebuilt the small cell's glass, and two at an interface by up to 0.06 eV. A harder search, from other random starts, agreed within 0.02 eV in 22 of 23 sampled cases, and lowered one O vacancy in a glass by 1.4 eV (23%). Both used only PET-MAD. Further starts from another learned potential lowered 5 of 50 cases by over 0.1 eV, by a median of 0.4 eV (19%) and up to 4.8, and the method says whether this case had those. No search annealed, so a lower form can still be missed, above all in a glass.", "conventions": "A formation energy exchanges atoms with bcc Ta and fcc Al. A solid element has its r²SCAN structure and no spin, and a hybrid's energy for a metal is a doubtful zero. Edges and peaks count from the Fermi level, and the near atoms' places from the defect, with z rising through the oxide from interface 1 to 2. The barrier runs from the Fermi level to the oxide's conduction edge. The bands' shift fades towards a far electrode because the two are shorted. The barrier's shift follows that of the bands back to the nearer interface, and a positive one raises the electrode's effective work function. A peak is one in the density of Kohn–Sham states on the oxide's atoms near the defect, between −5 and +2.8 eV, and isn't a charge transition level. An orbital of both spins that lay wholly on those atoms would count as two states.", "the_site_in_the_clean_stack_in_r²SCAN": [{"atom": "Al303", "bonds_angstrom": ["O 1.77", "O 1.78", "O 1.81", "O 1.83"], "bader_charge": 2.57}], "agreement_of_the_functionals": {"formation_energy": "the same sign in all, with a spread of 0.12 eV, or 12% of its mean size", "shift_of_the_barrier": "the same sign in all, with a spread of 0.01 eV"}, "relaxed_structure": {"r²SCAN": {"bonds_angstrom": {"Ta328": {"O143": 1.86, "O318": 1.91, "O316": 2.02, "N121": 2.17, "O238": 2.25, "O190": 2.34, "O206": 2.35}}, "new_bonds_between_host_atoms_angstrom": {"Al236–O299": 1.99}, "broken_bonds_angstrom": {"O143–Al285": 2.55}, "largest_move_of_a_host_atom_angstrom": {"within 5 Å": 0.47, "beyond": 0.57}, "near_atoms_angstrom": {"Ta328": [0.0, 0.0, 0.0], "O143": [-0.26, -0.81, 1.65], "O318": [1.85, -0.26, -0.43], "O316": [-0.87, 1.78, -0.42], "N121": [-0.17, -0.24, -2.15], "O238": [-2.05, -0.85, -0.38], "O190": [0.3, -2.29, -0.37], "O206": [0.81, 1.7, 1.4], "Al217": [0.09, -2.68, 1.5], "Ta124": [1.99, 0.05, -2.55], "Ta125": [-0.89, 1.8, -2.55], "Al200": [2.3, -2.28, -0.3], "O270": [-2.52, 1.26, 1.72], "O197": [2.01, -2.26, 1.47], "Al233": [-1.95, 2.68, 0.7], "Ta129": [-2.3, -0.87, -2.46], "Ta128": [0.02, -2.47, -2.46]}}}, "other_minima_without_the_electronic_search": {"r²SCAN": [{"eV_higher": 0.21, "bonded_to": "six O and one N"}, {"eV_higher": 0.28, "bonded_to": "six O and one N"}]}, "electrons": {"HSE06": {"those_edges_as_the_layer_of_defects_shifts_them_eV": {"valence": -3.88, "conduction": 1.55}, "peaks_that_it_adds_in_that_gap": "none found", "bader_electrons_gained_by_the_electrode": 0.96, "bader_charges": {"Ta328": 2.99, "O143": -1.37, "O318": -1.32, "O316": -1.47, "N121": -1.81, "O238": -1.49, "O190": -1.52}, "their_changes_from_the_clean_stack": {"O143": 0.32, "O318": 0.25, "O316": 0.14, "N121": -0.02, "O238": -0.06, "O190": -0.03}, "spin_on_the_near_atoms_muB": 0.0, "shift_of_the_oxide's_bands_eV_by_distance_from_that_interface": {"5 Å": 0.02, "7 Å": 0.02, "10 Å": 0.01, "13 Å": 0.0, "16 Å": 0.0}}, "LAK": {"those_edges_as_the_layer_of_defects_shifts_them_eV": {"valence": -3.24, "conduction": 1.24}, "peaks_that_it_adds_in_that_gap": "none found", "bader_electrons_gained_by_the_electrode": 0.97, "bader_charges": {"Ta328": 3.0, "O143": -1.38, "O318": -1.33, "O316": -1.48, "N121": -1.87, "O238": -1.5}, "their_changes_from_the_clean_stack": {"O143": 0.33, "O318": 0.26, "O316": 0.14, "N121": 0.0, "O238": -0.06, "O190": -0.03}, "spin_on_the_near_atoms_muB": 0.0, "shift_of_the_oxide's_bands_eV_by_distance_from_that_interface": {"5 Å": 0.03, "7 Å": 0.02, "10 Å": 0.01, "13 Å": 0.0, "16 Å": 0.0}}, "r²SCAN": {"those_edges_as_the_layer_of_defects_shifts_them_eV": {"valence": -3.12, "conduction": 1.25}, "peaks_that_it_adds_in_that_gap": "none found", "bader_electrons_gained_by_the_electrode": 0.93, "bader_charges": {"Ta328": 2.92, "O143": -1.36, "O318": -1.3, "O316": -1.46, "N121": -1.78, "O238": -1.48, "O190": -1.52}, "their_changes_from_the_clean_stack": {"O143": 0.34, "O318": 0.27, "O316": 0.15, "N121": -0.02, "O238": -0.06, "O190": -0.03}, "spin_on_the_near_atoms_muB": 0.0, "shift_of_the_oxide's_bands_eV_by_distance_from_that_interface": {"5 Å": 0.03, "7 Å": 0.03, "10 Å": 0.02, "13 Å": 0.0, "16 Å": 0.0}}, "PBEsol": {"those_edges_as_the_layer_of_defects_shifts_them_eV": {"valence": -2.81, "conduction": 0.8}, "peaks_that_it_adds_in_that_gap": "none found", "bader_electrons_gained_by_the_electrode": 0.87, "bader_charges": {"Ta328": 2.78, "O143": -1.31, "O318": -1.25, "O316": -1.41, "N121": -1.69, "O238": -1.43, "O190": -1.46}, "their_changes_from_the_clean_stack": {"O143": 0.34, "O318": 0.27, "O316": 0.15, "N121": -0.03, "O238": -0.06, "O190": -0.03}, "spin_on_the_near_atoms_muB": 0.0, "shift_of_the_oxide's_bands_eV_by_distance_from_that_interface": {"5 Å": 0.03, "7 Å": 0.03, "10 Å": 0.02, "13 Å": 0.0, "16 Å": 0.0}}}, "run_times": ["search of the defect's forms with the learned potential PET-MAD (327 atoms): 332 s on 16 vCPUs (AMD EPYC).", "relaxation with r²SCAN, 4 runs (327 atoms): 197 to 3,515 s each on 16 vCPUs (AMD EPYC, Intel Xeon, Intel Xeon 6975P-C).", "single point with r²SCAN, 3 runs (327 atoms): 277 to 1,792 s each on 32 vCPUs (AMD EPYC, Intel Xeon).", "relaxations with a learned potential, and not DFT (327 atoms): 15 s on one shared H100.", "single point with r²SCAN (327 atoms): 25 s on one H100.", "relaxation with r²SCAN (327 atoms): 32 s on one H100.", "single point with HSE06 (327 atoms): 200 s on one H200.", "single point with HSE06 (327 atoms): 242 s on one H100.", "single point with LAK (327 atoms): 797 s on 32 vCPUs (AMD EPYC).", "single point with LAK (327 atoms): 49 s on one H100.", "single point with PBEsol (327 atoms): 501 s on 32 vCPUs (AMD EPYC).", "single point with PBEsol (327 atoms): 40 s on one H100."]}